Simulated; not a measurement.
{"formula": "LaAgSnSe3", "space_group": "Pnma", "property": "Mössbauer parameters", "of": {"nucleus": "119Sn"}, "method": {"name": "r²SCAN+rVV10", "program": "dft", "known_error": "In our tests its isomer shifts missed 27 measured ones by 0.12 mm/s on average, and its splittings were typically a quarter off, and too large for tin(II)."}, "notes": ["The parameters are for atoms at rest. Velocities are for the γ ray of 23.87 keV. The splitting has the sign of eQVzz, for the excited level's tabulated quadrupole moment Q of −132 mb (Stone, IAEA, INDC(NDS)-0833, 2021).", "The isomer shift is against CaSnO₃ or SnO₂, from the density at the nucleus by a straight line that is fitted to the measured shifts of 27 sites. How well it ranks similar crystals hasn't been tested.", "Spin–orbit coupling is left out, which can move the gradients at and beside Sn. In our tests it moved some heavy elements' by next to nothing, and Bi's in Bi₂Se₃ by over half.", "The remaining notes are on the crystal's structure and ground state.", "r²SCAN+rVV10 puts Cu's and Ag's filled d levels too high, so such a compound's gap is typically 0.6 to 1.1 eV too narrow, and can close."], "values": {"sites": {"Sn": {"isomer_shift_mm_per_s": 3.75, "quadrupole_splitting_mm_per_s": 0.52, "Vzz_1e21_V_per_m2": -6.17, "asymmetry": 0.32, "Vzz_axis": "at 13° to its shortest bond (to Se)"}}}, "structure": {"cell": {"a": 11.85, "b": 4.401, "c": 12.026}, "sites": [["Ag", "4c", 0.2463, 0.25, 0.2079], ["La", "4c", 0.4878, 0.25, 0.8181], ["Sn", "4c", 0.335, 0.25, 0.4859], ["Se", "4c", 0.0386, 0.25, 0.1313], ["Se", "4c", 0.2203, 0.25, 0.8265], ["Se", "4c", 0.4031, 0.25, 0.0603]], "relaxed_in": "r²SCAN+rVV10", "starting_structure": "a calculated one from the Open Quantum Materials Database"}, "ground_state": {"method": "r²SCAN+rVV10", "program": "dft", "energy_above_hull_meV_per_atom": 96, "magnetic_order": "none"}, "notes_on_the_results": {"notes": ["By Löwdin's projections, Sn's valence shell holds 1.90 s and 1.67 p electrons, of which the p orbital along the axis of Vzz holds 0.59 electrons, and the two across it 0.54 each on average. These counts move charge from anions to cations, so they compare only between sites with like neighbours, and to about 0.03 electron. In our tests an imbalance of under 0.2 electron followed the gradient poorly. In a few test crystals an s electron was worth about +3.6 mm/s of shift, and a p electron −0.4."]}, "run_times": {"this_property": ["r²SCAN+rVV10 single point with electric field gradients (24 atoms, 84 k-points): 42 s on 16 vCPUs (Intel Xeon).", "r²SCAN+rVV10 single point (24 atoms, 84 k-points): 73 s on 16 vCPUs (Intel Xeon).", "Together these used 31 vCPU-minutes."]}}